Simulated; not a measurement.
{"formula": "TiFeRuSi", "space_group": "F-43m", "property": "point defect", "of": {"defect": "P on Si's site"}, "method": {"name": "HSE06 supercell at one k-point, with the atoms held where r²SCAN left them after a search in PBEsol, and corrected for its size", "program": "VASP 6.6.1, with our DFT code for the band gap and the permittivities, and pydefect 0.10.1 for the correction"}, "notes": ["Charges from +1 to −1 were calculated, in a supercell of 64 atoms whose images lie 10.1 Å apart. There, at one mean-value k-point, away from Γ, VASP relaxed eight defect structures with PBEsol, and then, with r²SCAN, the best at each charge that the defect held. A relaxation stops, often at its first step in the second functional, once it is predicted to gain under 4 meV more in the first or 8 meV in the second, and that gain is counted. One that runs out of steps may have up to 50 meV left. The size correction (after Kumagai and Oba) uses a static permittivity of 52.", "Only the nearest neighbours are listed, so longer bonds may be left out.", "HSE06 may make the gap of a non-magnetic compound of Fe far too wide, as it does pyrite's by over 1 eV, so levels may lie nearer one edge or both than is given.", "The remaining notes are on the crystal's structure and ground state.", "r²SCAN puts the magnetic metals Cr, Fe and Co too low in energy beside many of their compounds, so one that has been made can seem unstable, most of all where that element is among its competing phases.", "In an intermetallic compound, boride, carbide or silicide of a transition metal, the gap in r²SCAN can be too wide as well as too narrow."], "caution": "Some of these results are doubtful; see the notes after them.", "structure": {"cell": {"a": 5.821}, "sites": [["Ti", "4a", 0, 0, 0], ["Fe", "4c", 0.25, 0.25, 0.25], ["Ru", "4d", 0.75, 0.75, 0.75], ["Si", "4b", 0.5, 0.5, 0.5]], "relaxed_in": "r²SCAN", "starting_structure": "a calculated one from the Open Quantum Materials Database"}, "values": {"host_band_gap_eV": 1.37, "stable_charges": [1, 0], "transition_levels": [{"charges": "+1/0", "above_valence_band_eV": 0.89, "below_conduction_band_eV": 0.48}]}, "ground_state": {"method": "r²SCAN", "program": "our DFT code", "energy_above_hull_meV_per_atom": 39, "magnetic_order": "none"}, "notes_on_the_results": {"notes": ["VASP then ran HSE06 on two of the defect's structures and on the perfect cell, with the atoms held. Those are the states that were stable in r²SCAN or might become so, and the hybrid hasn't tested any other charge. The valence-band top is the perfect cell's highest level, moved by r²SCAN's step from its k-point to the true top, and the gap of 1.4 eV is HSE06's by our DFT code.", "As the Fermi level rises through the gap, the defect's charge goes from +1 to 0. (+1/0) lies 0.89 eV above the valence-band top and 0.48 eV below the conduction-band bottom. No negative state was found to be stable in the gap.", "Counting from the valence-band top, the study from r²SCAN's energies, in the same gap, has (+1/0) shallow, under 0.01 eV from the conduction-band bottom by a hydrogen-like model.", "At a charge of +1, it has 4 Fe at 2.50 Å, 4 Ru at 2.50 Å and 6 Ti at 2.92 Å, where Si had 4 Fe at 2.52 Å, 4 Ru at 2.52 Å and 6 Ti at 2.91 Å. At a charge of 0, with one unpaired electron and 58% of the atoms' spin on two Fe, it has 4 Fe at 2.50 Å, 4 Ru at 2.51 Å and 6 Ti at 2.92 Å, where Si had 4 Fe at 2.52 Å, 4 Ru at 2.52 Å and 6 Ti at 2.91 Å.", "At a charge of −1 the extra electrons spread widely from each of the search's usual starting structures that settled in PBEsol, whose conduction band lies too low. So three distorted starting structures were relaxed again at a k-point where that band lies 0.20 eV higher. None gave a settled structure with those electrons localised in the gap. A DX centre isn't ruled out."], "on_the_method": {"known_error": "Twenty donors' levels were 0.13 eV from measured ones on average, but the eight deeper than 0.1 eV were 0.3 off and the worst 1.2."}}, "run_times": {"this_property": ["Our DFT code, r²SCAN single point (4 atoms, 6×6×6 k-mesh): 5 s on 4 vCPUs (AMD EPYC).", "Our DFT code, HSE06 single point with band energies (4 atoms, 7×7×7 k-mesh, bands at 2 k-points): 20 s on 16 vCPUs (AMD EPYC).", "Our DFT code, r²SCAN single point with band energies (4 atoms, 7×7×7 k-mesh, bands at 4 k-points): 5 s on 4 vCPUs (AMD EPYC).", "Our DFT code, r²SCAN DFPT Γ-point phonons, permittivity and Born charges with their ground state (4 atoms, 9×9×9 k-mesh, further k-points of its own for the field's response): 31 s on 4 vCPUs (AMD EPYC).", "pydefect, finite-size charge corrections, 8 runs: 2 to 3 s each on 4 vCPUs, summing to 18 s.", "Its runs, timed or not, include those on the perfect crystal, and the semilocal search for the defect's structures."]}}